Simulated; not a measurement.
{"film": "amorphous In–Zn oxide (In:Zn = 1:5)", "defect": "one or two trapped holes", "method": "Plane-wave PAW DFT in our DFT code, at the one k-point (¼, ¼, ¼) and at the film's own fixed lattice. r²SCAN found the structures, with the middle of a smooth cutoff at 330 eV in the searches and then at 540 eV. HSE06, DD-PBE0 and HISS are single points at those structures, at 510 eV. DD-PBE0 has 1/ε∞ = 0.253 of exact exchange, by the film's calculated ε∞, and HISS is a double range-separated hybrid. An even number of electrons was relaxed without spin, and then tested for a lower magnetic state in r²SCAN, but not in the hybrids. \"HSE06, relaxed\" is no single point, but has each structure converged again in HSE06. At each charge DFT relaxed starting structures about the site. Where a first round of those gave a form of the wanted sort, with an even number of electrons, a learned potential proposed more. The lowest form of that sort was taken, which needn't be the lowest in the cell. Where hops were searched, it then settled, step by step, into any lower minimum that it reaches with its charge kept, either over less than 0.2 eV or, if that minimum is no hop away, by a way no higher than its lowest hop. The film wasn't annealed about it. No atom comes or goes, and charge 0 is the perfect film. At +2 two O are bonded, as a peroxide. The first starts lay within about 3.5 Å of the chosen O, and were followed wherever they relaxed to. At +1 one hole is trapped, within 4.2 Å of the chosen O, and may lie on other atoms. A single hole counts as trapped if two atoms have at least 0.45 of its spin in r²SCAN, by Hirshfeld's moments. r²SCAN tends to spread a hole, and to distort the film too little about it. It may find none where a hybrid would, and the hybrids' single points may bind one too weakly. That, or a missed form, would make the correlation energy U too low. So a hole was also relaxed in HSE06 directly, with the metals pushed back from one O near the defect, and the spin set there. It began from r²SCAN's lowest minimum, or from the form with no hole, and r²SCAN's starts may include its result. In \"HSE06, relaxed\", levels and comparisons between sites take the lower of the two forms, unless that hole went over 4.2 Å away. Where it's over 0.1 eV the lower, those comparisons leave out the other methods' values that involve this charge, as a film's means always do. They leave out those values in every method where HSE06's hole didn't stay at the defect, and r²SCAN's lies over 0.2 eV above one that spread or went elsewhere. A formation energy has the Fermi level at the same method's conduction edge and has Kumagai and Oba's correction for a charge's images. A level (q/q′) is the Fermi level at which those charges' lowest forms tie. Unless they say otherwise, levels are counted from the same method's conduction edge in the perfect cell, with its atoms at rest, so a positive one is in the band. The valence edge is that cell's highest filled level, and a level under it means that the holes would rather be in the band. Two charges' forms may lie at different places, and what is calculated from both then includes the energy of that move. A site that has no such form, as one that traps nothing, has no value. Two sites that lead to one form count once. Each quantity is over the sites that have it in all the methods shown, if there are at least four, and a method that lacks over a fifth of its sites isn't shown. Any groups are by the metals about the defect's anion, or for a level or a filling about the O that was taken out.", "film's_making": "The film is modelled by 6 cubic, periodic and stoichiometric cells of 150 atoms, with no surface and no hydrogen of their own. A learned potential cooled each from a melt, at 30 K/ps from 1,900 to 700 K, at no pressure. Most compositions were cooled more slowly, but those like this one then tend to crystallise. 2 more of this film's cells were dropped for beginning to crystallise. r²SCAN relaxed the cells to zero pressure, though a cube keeps a shear stress of about 1 GPa, and aged them: it put a vacancy (neutral, and +2) or a proton at each O, or a hydride beside each metal atom, relaxed, undid that and relaxed again, and kept any form that was over 0.04 eV lower with no O–O or metal–metal bond. A wider search can still find lower ones. A sputtered or ALD film isn't made so, and its structure may differ.", "known_errors": {"levels": "At 30 sites of ten such defects in three compositions, r²SCAN's search was repeated with up to twice the starts and other random shakes. Of their 55 forms, 51 kept their energy within 0.05 eV. The other four differed by 0.3 to 0.5 eV (20 to 35% of r²SCAN's mean gap), two each way, so a search can miss a lower form. In cells four times as large, relaxed again in r²SCAN at the lower cutoff and with no new search, 55 formation energies moved by 0.13 eV, and 39 levels by 0.12 (root mean squares; both about 9% of that gap). Those of charged added O, of two holes and of two trapped electrons moved by up to 0.5. One lone hole spread further there. At the same structures, 16 r²SCAN levels differed in VASP by 0.04 eV, and 47 formation energies by 0.08 (root mean squares; 3 and 6% of that gap). From each method's conduction edge, 27 two-electron levels of added O, and of N, F or Cl in an O's place, lay on average 0.60 eV higher in r²SCAN than in the RPA with G₀W₀'s edge, and 0.42 higher in HSE06 (20 and 14% of G₀W₀'s gap). DD-PBE0's and HISS's differed from the RPA's by 2 and 4% of it (root mean squares)."}, "lab_check": {"levels": "No energy or level of this defect in an amorphous film was compared with a measurement, so those and their trends with composition are unchecked. We found no sound measured energy of a peroxide of In, Ga or Zn. In crystals, the enthalpies of making Li₂O₂, SrO₂ and BaO₂ from their metals' oxides and O₂ were compared with measured ones, at 298 K and with r²SCAN's harmonic modes. HSE06's were too high by 0.29 eV for each added O (a root mean square; 49% of their size), which misses our bar of 0.2 eV, DD-PBE0's by 49%, HISS's by 41% and r²SCAN's by 27%. HSE06's changes between metals were off by 17% of the measured changes, within our bar of 50%. In crystalline β-Ga₂O₃ a spin resonance is put down to a hole that traps itself on one O, though that is disputed. r²SCAN's search found none there, which is a miss. HSE06's direct relaxation was added after that, and so doesn't count, but traps one, with its level 0.14 eV (3% of the gap) over the valence edge. HSE06's gap of amorphous InGaZnO₄ is 21% under measured ones, and DD-PBE0's and HISS's are 8 to 9% over."}, "density_g/cm³": 5.92, "sites": "6 in 6 cells, each an O that was chosen for having the largest share of its cell's highest filled level in r²SCAN", "mean_gap_eV": {"r²SCAN": 0.92, "HSE06": 2.04, "DD-PBE0": 2.76, "HISS": 2.93, "HSE06, relaxed": 2.07}, "sites_with_a_form_from_r²SCAN's_search,_by_charge": {"+2": 6, "+1": 2}, "the level (+2/0) from the conduction edge, in eV": {"sites": 6, "mean": {"r²SCAN": -1.21, "HSE06": -1.4, "DD-PBE0": -1.72, "HISS": -1.85, "HSE06, relaxed": -1.41}, "standard_deviation": {"r²SCAN": 0.18, "HSE06": 0.19, "DD-PBE0": 0.2, "HISS": 0.22, "HSE06, relaxed": 0.19}, "least": {"r²SCAN": -1.43, "HSE06": -1.64, "DD-PBE0": -1.96, "HISS": -2.15, "HSE06, relaxed": -1.65}, "most": {"r²SCAN": -0.97, "HSE06": -1.15, "DD-PBE0": -1.46, "HISS": -1.6, "HSE06, relaxed": -1.17}}, "the level (+2/+1) from the conduction edge, in eV": {"sites": 6, "mean": {"HSE06, relaxed": -1.15}, "standard_deviation": {"HSE06, relaxed": 0.22}, "least": {"HSE06, relaxed": -1.54}, "most": {"HSE06, relaxed": -0.89}}, "the level (+1/0) from the conduction edge, in eV": {"sites": 6, "mean": {"HSE06, relaxed": -1.67}, "standard_deviation": {"HSE06, relaxed": 0.2}, "least": {"HSE06, relaxed": -1.99}, "most": {"HSE06, relaxed": -1.45}}, "the level (+2/0) over the valence edge, in eV": {"sites": 6, "mean": {"r²SCAN": -0.29, "HSE06": 0.64, "DD-PBE0": 1.04, "HISS": 1.08, "HSE06, relaxed": 0.66}, "standard_deviation": {"r²SCAN": 0.13, "HSE06": 0.15, "DD-PBE0": 0.15, "HISS": 0.18, "HSE06, relaxed": 0.15}, "least": {"r²SCAN": -0.47, "HSE06": 0.41, "DD-PBE0": 0.8, "HISS": 0.77, "HSE06, relaxed": 0.42}, "most": {"r²SCAN": -0.11, "HSE06": 0.83, "DD-PBE0": 1.23, "HISS": 1.26, "HSE06, relaxed": 0.85}}, "the level (+2/+1) over the valence edge, in eV": {"sites": 6, "mean": {"HSE06, relaxed": 0.92}, "standard_deviation": {"HSE06, relaxed": 0.21}, "least": {"HSE06, relaxed": 0.53}, "most": {"HSE06, relaxed": 1.13}}, "the level (+1/0) over the valence edge, in eV": {"sites": 6, "mean": {"HSE06, relaxed": 0.4}, "standard_deviation": {"HSE06, relaxed": 0.13}, "least": {"HSE06, relaxed": 0.23}, "most": {"HSE06, relaxed": 0.57}}, "the correlation energy U, which is the second electron's level less the first's, in eV": {"sites": 6, "mean": {"HSE06, relaxed": -0.52}, "standard_deviation": {"HSE06, relaxed": 0.18}, "least": {"HSE06, relaxed": -0.74}, "most": {"HSE06, relaxed": -0.21}}, "the formation energy at charge +2, in eV": {"sites": 6, "mean": {"r²SCAN": 2.42, "HSE06": 2.8, "DD-PBE0": 3.44, "HISS": 3.71, "HSE06, relaxed": 2.82}, "standard_deviation": {"r²SCAN": 0.36, "HSE06": 0.39, "DD-PBE0": 0.39, "HISS": 0.43, "HSE06, relaxed": 0.38}, "least": {"r²SCAN": 1.94, "HSE06": 2.29, "DD-PBE0": 2.93, "HISS": 3.2, "HSE06, relaxed": 2.34}, "most": {"r²SCAN": 2.86, "HSE06": 3.27, "DD-PBE0": 3.91, "HISS": 4.3, "HSE06, relaxed": 3.3}}, "the formation energy at charge +1, in eV": {"sites": 6, "mean": {"HSE06, relaxed": 1.67}, "standard_deviation": {"HSE06, relaxed": 0.2}, "least": {"HSE06, relaxed": 1.45}, "most": {"HSE06, relaxed": 1.99}}}